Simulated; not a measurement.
{"formula": "Sr3Al3Si2", "space_group": "Cmcm", "property": "Bader charges", "method": {"name": "r²SCAN, with Bader's analysis of the density", "program": "our DFT code", "known_error": "In our tests on over 100 crystals, our DFT code's and VASP's mean charges of an element differed by 0.01 e in the median, and by about 0.3 e at most, in perchlorates, where our DFT code's match a calculation with all the electrons."}, "notes": ["A Bader charge is not an oxidation state: in a salt it's usually smaller, and in an alloy it also counts how the atoms share the space.", "Our own script averages the atoms' charges, and gives any maximum of the density on a bond between two like atoms of a non-metal or metalloid to those atoms.", "Electrons between the atoms, as in an electride, count as an atom's unless the density has a maximum there."], "caution": "Some of these results are doubtful; see the notes after them.", "values": {"mean_charges_e": {"Sr": 1.32, "Al": null, "Si": -2.4}, "mean_basin_volumes_Å3": {"Sr": 21.2, "Al": 22.7, "Si": 39.0}, "electrons_outside_the_atoms_per_formula_unit": null}, "structure": {"cell": {"a": 4.216, "b": 12.285, "c": 16.567}, "sites": [["Sr", "4c", 0, 0.0357, 0.25], ["Sr", "8f", 0, 0.3402, 0.0936], ["Al", "4c", 0, 0.7545, 0.25], ["Al", "8f", 0, 0.0677, 0.0567], ["Si", "8f", 0, 0.3638, 0.6196]], "relaxed_in": "r²SCAN", "starting_structure": "a calculated one from the Alexandria database"}, "ground_state": {"method": "r²SCAN", "program": "our DFT code", "energy_above_hull_meV_per_atom": 45, "magnetic_order": "none"}, "notes_on_the_results": {"notes": ["The density has maxima away from the nuclei, whose 0.66 electrons per formula unit belong to no atom.", "Some are so faint that a small change of the density could remove them. Al has +0.50 e with them and about +0.28 without, so its charge is not settled.", "The basins leave out 2% of the cell, where the density is under 0.001 electrons per bohr³ or belongs to no atom."]}, "run_times": {"this_property": ["Our DFT code, r²SCAN single point with Bader charges (16 atoms, 192 k-points): 16 s on 16 vCPUs (AMD EPYC)."]}}